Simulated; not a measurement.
{"formula": "Ag2CdSnSe4", "space_group": "I-42m", "property": "surface energy and band edges", "of": {"face": "(1 0 3)", "terminations": ["half a plane of Ag, with Se at 0.41 Å beneath it as cut", "half a plane of Ag, with Se at 0.46 Å beneath it as cut"]}, "method": {"name": "r²SCAN+rVV10 on a slab", "program": "dft"}, "notes": ["The cut leaves half of one plane on each side, and a face that ends in a whole plane can have very different values.", "The cut breaks 6.2 Ag–Se (2.62 Å), 1.5 Cd–Se (2.66 Å) and 1.5 Sn–Se (2.56 Å) bonds per nm², for the two new faces together.", "The slab's two sides differ, so its energy and stress are their means, and any pair of numbers is in the order of the terminations.", "The slab is bare and stoichiometric. A learned potential (PET-OMat) chose its cut.", "The values leave out spin–orbit coupling.", "The remaining notes are on the crystal's structure and ground state.", "The ground state's two gaps alone don't show whether spin–orbit coupling has inverted the bands.", "r²SCAN+rVV10 puts Cu's and Ag's filled d levels too high, so such a compound's gap is typically 0.6 to 1.1 eV too narrow, and can close."], "caution": "Some of these results are doubtful; see the notes after them.", "structure": {"cell": {"a": 5.971, "c": 12.358}, "sites": [["Ag", "4d", 0, 0.5, 0.25], ["Cd", "2a", 0, 0, 0], ["Sn", "2b", 0, 0, 0.5], ["Se", "8i", 0.2422, 0.2422, 0.376]], "relaxed_in": "r²SCAN+rVV10", "starting_structure": "a calculated one from the Open Quantum Materials Database", "slab": {"atoms": 96, "thickness_A": 20.3, "surface_cell": {"a": 11.28, "b": 11.94, "gamma": 74.7}}}, "values": {"mean_surface_energy_J_per_m2": null, "ionisation_energy_eV": null, "electron_affinity_eV": null}, "ground_state": {"method": "r²SCAN+rVV10", "program": "dft", "energy_above_hull_meV_per_atom": 14, "magnetic_order": "none"}, "notes_on_the_results": {"notes": ["As cut, the slab seems to have an electric field inside, from a polar cut or from charge that passes between its sides, and it wasn't relaxed. Another termination of this face needn't have one. Such a field tilts a slab's levels, and makes its energy depend on its thickness. So its figures are unreliable, and none is given as a value.", "The remaining notes are on the crystal's structure and ground state.", "Learned potentials relaxed some other structures of this formula and put them higher, and DFT didn't calculate them, so one may still be lower."], "on_the_method": {"known_error": "None applies, since it gives no value."}}, "run_times": {"this_property": ["The learned potential PET-OMat, first guess at the structure, which DFT may not use (8 atoms): 8 s on 4 vCPUs (AMD EPYC).", "The learned potential PET-OMat, screening and relaxations of candidate slabs, 3 runs (at most 128 atoms): from 58 s (1 face) to 3.1 min (13 faces) on 16 vCPUs, summing to 6.0 min.", "r²SCAN+rVV10 relaxation in a fixed cell, 6 runs (cell with vacuum): from 33 s (24 atoms, 16 k-points, 4 steps) to 2.8 min (64 atoms, 8 k-points, 7 steps) on 16 vCPUs (AMD EPYC), summing to 8.3 min.", "r²SCAN+rVV10 single point, 14 runs: from 11 s (8 atoms, 160 k-points) to 6.5 min (96 atoms, 25 k-points, cell with vacuum) on 16 vCPUs (AMD EPYC), summing to 20 min.", "r²SCAN+rVV10 single point, 3 runs: from 20 s to 26 s (both of those: 8 atoms, 150 k-points) on 4 vCPUs (AMD EPYC), summing to 69 s.", "r²SCAN+rVV10 single point with band energies, 3 runs (cell with vacuum): from 48 s (32 atoms, 25 k-points, bands at 28 k-points) to 3.7 min (64 atoms, 10 k-points, bands at 18 k-points) on 16 vCPUs (AMD EPYC), summing to 7.0 min.", "r²SCAN+rVV10 single point with band energies (8 atoms, 75 k-points, bands at 1 k-point): 24 s on 4 vCPUs (Intel Xeon).", "HSE06 single point with band energies, 2 runs (8 atoms, 75 k-points): 45 s (bands at 1 k-point) and 45 s (bands at 3 k-points) on 16 vCPUs (AMD EPYC).", "HSE06 single point, 3 runs: from 39 s (8 atoms, 75 k-points) to 18 min (32 atoms, 6 k-points, cell with vacuum) on 16 vCPUs (AMD EPYC), summing to 26 min.", "HSE06 single point (40 atoms, 3 k-points, cell with vacuum): 11 min on 32 vCPUs (AMD EPYC).", "Together these used 24 vCPU-hours.", "These runs were for 4 cuts of its faces together."]}}